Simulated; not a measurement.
{"series": "Responses to fields and strains: Fluorite oxides with 1 Sr on cation sites and 1 anion vacancy, in a cell of 32 formula units, as a (111) film at -1% strain", "what_changes": "the host", "about": "These values are gathered from the members' own records, and the series may have further members that aren't given here. A pair of members is compared in the methods that have both. The methods disagree on it if two put it in opposite orders, each by more than any stated margin, and it's otherwise too close to tell if one is within that margin. Signs are counted likewise. A percentage is null where the mean size is within the margin. Agreement between methods doesn't show that they're right.", "quantities": [{"quantity": "the polar phase's static permittivity normal to the film", "methods_and_checks": ["DFT, for one domain at 0 K, from structures that the learned potential PET-MAD proposed. Each functional has its own relaxations. Against measurements, the static permittivity of stress-free cells in r²SCAN+rVV10 had errors of −31 to +145% (8 values) in HfO2 and its alloys and −11 to +27% (6 values) in ZrO2 and its alloys."], "members": [{"member": "Hf0.5Zr0.5O2", "r²SCAN+rVV10": 23.4, "r²SCAN": 24.3, "PBEsol": 24.9, "LDA": 23.3}, {"member": "HfO2", "r²SCAN+rVV10": 21.5, "r²SCAN": 22.3, "PBEsol": 22.9, "LDA": 21.6}, {"member": "ZrO2", "r²SCAN+rVV10": 25.5, "r²SCAN": 26.5, "PBEsol": 27.0, "LDA": 25.1}], "agreement": {"margin": 0.3, "all methods": {"on_each_member's_sign": {"agree": 3, "disagree": 0}, "on_each_pair's_order": {"agree": 3, "disagree": 0}}, "r²SCAN against r²SCAN+rVV10": {"on_each_member's_sign": {"agree": 3, "disagree": 0}, "on_each_pair's_order": {"agree": 3, "disagree": 0}, "mean_difference": 0.9, "mean_absolute_difference_as_percent_of_the_mean_size": 3.8, "mean_absolute_difference_in_changes_between_members_as_percent_of_their_mean_size": 5.0}, "PBEsol against r²SCAN+rVV10": {"on_each_member's_sign": {"agree": 3, "disagree": 0}, "on_each_pair's_order": {"agree": 3, "disagree": 0}, "mean_difference": 1.47, "mean_absolute_difference_as_percent_of_the_mean_size": 6.2, "mean_absolute_difference_in_changes_between_members_as_percent_of_their_mean_size": 2.5}, "LDA against r²SCAN+rVV10": {"on_each_member's_sign": {"agree": 3, "disagree": 0}, "on_each_pair's_order": {"agree": 3, "disagree": 0}, "mean_difference": -0.133, "mean_absolute_difference_as_percent_of_the_mean_size": 0.9, "mean_absolute_difference_in_changes_between_members_as_percent_of_their_mean_size": 12.5}}}, {"quantity": "the polar phase's e33, in C/m²", "methods_and_checks": ["DFT, for one domain at 0 K, from structures that the learned potential PET-MAD proposed. Each functional has its own relaxations. Signs are for an axis along the polarisation, as counted from the fluorite structure. This quantity wasn't checked against measurements in HfO2 or ZrO2."], "members": [{"member": "Hf0.5Zr0.5O2", "r²SCAN+rVV10": -1.71, "r²SCAN": -1.49, "PBEsol": -1.6, "LDA": -1.88}, {"member": "HfO2", "r²SCAN+rVV10": -1.57, "r²SCAN": -1.39, "PBEsol": -1.49, "LDA": -1.69}, {"member": "ZrO2", "r²SCAN+rVV10": -1.88, "r²SCAN": -1.61, "PBEsol": -1.75, "LDA": -2.1}], "agreement": {"margin": 0.015, "all methods": {"on_each_member's_sign": {"agree": 3, "disagree": 0}, "on_each_pair's_order": {"agree": 3, "disagree": 0}}, "r²SCAN against r²SCAN+rVV10": {"on_each_member's_sign": {"agree": 3, "disagree": 0}, "on_each_pair's_order": {"agree": 3, "disagree": 0}, "mean_difference": 0.223, "mean_absolute_difference_as_percent_of_the_mean_size": 13.0, "mean_absolute_difference_in_changes_between_members_as_percent_of_their_mean_size": 29.0}, "PBEsol against r²SCAN+rVV10": {"on_each_member's_sign": {"agree": 3, "disagree": 0}, "on_each_pair's_order": {"agree": 3, "disagree": 0}, "mean_difference": 0.107, "mean_absolute_difference_as_percent_of_the_mean_size": 6.2, "mean_absolute_difference_in_changes_between_members_as_percent_of_their_mean_size": 16.1}, "LDA against r²SCAN+rVV10": {"on_each_member's_sign": {"agree": 3, "disagree": 0}, "on_each_pair's_order": {"agree": 3, "disagree": 0}, "mean_difference": -0.17, "mean_absolute_difference_as_percent_of_the_mean_size": 9.9, "mean_absolute_difference_in_changes_between_members_as_percent_of_their_mean_size": 32.3}}}, {"quantity": "the polar phase's d33 with its plane clamped, in pm/V", "methods_and_checks": ["DFT, for one domain at 0 K, from structures that the learned potential PET-MAD proposed. Each functional has its own relaxations. Signs are for an axis along the polarisation, as counted from the fluorite structure. This quantity wasn't checked against measurements in HfO2 or ZrO2."], "members": [{"member": "Hf0.5Zr0.5O2", "r²SCAN+rVV10": -3.26, "r²SCAN": -3.53, "PBEsol": -3.24, "LDA": -2.92}, {"member": "HfO2", "r²SCAN+rVV10": -2.75, "r²SCAN": -3.05, "PBEsol": -2.81, "LDA": -2.44}, {"member": "ZrO2", "r²SCAN+rVV10": -3.65, "r²SCAN": -3.93, "PBEsol": -3.59, "LDA": -3.29}], "agreement": {"margin": 0.05, "all methods": {"on_each_member's_sign": {"agree": 3, "disagree": 0}, "on_each_pair's_order": {"agree": 3, "disagree": 0}}, "r²SCAN against r²SCAN+rVV10": {"on_each_member's_sign": {"agree": 3, "disagree": 0}, "on_each_pair's_order": {"agree": 3, "disagree": 0}, "mean_difference": -0.283, "mean_absolute_difference_as_percent_of_the_mean_size": 8.8, "mean_absolute_difference_in_changes_between_members_as_percent_of_their_mean_size": 3.3}, "PBEsol against r²SCAN+rVV10": {"on_each_member's_sign": {"agree": 3, "disagree": 0}, "on_each_pair's_order": {"agree": 3, "disagree": 0}, "mean_difference": 0.00667, "mean_absolute_difference_as_percent_of_the_mean_size": 1.4, "mean_absolute_difference_in_changes_between_members_as_percent_of_their_mean_size": 13.3}, "LDA against r²SCAN+rVV10": {"on_each_member's_sign": {"agree": 3, "disagree": 0}, "on_each_pair's_order": {"agree": 3, "disagree": 0}, "mean_difference": 0.337, "mean_absolute_difference_as_percent_of_the_mean_size": 10.5, "mean_absolute_difference_in_changes_between_members_as_percent_of_their_mean_size": 5.6}}}, {"quantity": "the tetragonal phase's static permittivity normal to the film, with its fourfold axis at about 55° to the film's normal", "methods_and_checks": ["DFT, for one domain at 0 K, from structures that the learned potential PET-MAD proposed. Each functional has its own relaxations. Against measurements, the static permittivity of stress-free cells in r²SCAN+rVV10 had errors of −31 to +145% (8 values) in HfO2 and its alloys and −11 to +27% (6 values) in ZrO2 and its alloys."], "members": [{"member": "Hf0.5Zr0.5O2", "note": "In every method the tetragonal cell has distorted with the cell's own period, and only 37 to 44% of the Hf and Zr that could have eight bonds keep them. That can halve its permittivity.", "r²SCAN+rVV10": 30.1, "r²SCAN": 32.1, "PBEsol": 31.0, "LDA": 29.2}, {"member": "ZrO2", "note": "In r²SCAN the tetragonal cell has distorted with the cell's own period, and only 74% of the Hf and Zr that could have eight bonds keep them. That can halve its permittivity. The other methods are in a less distorted form.", "r²SCAN+rVV10": 95.2, "r²SCAN": 42.2, "PBEsol": 105.5, "LDA": 50.4}], "agreement": {"margin": 0.4, "all methods": {"on_each_member's_sign": {"agree": 2, "disagree": 0}, "on_each_pair's_order": {"agree": 1, "disagree": 0}}, "r²SCAN against r²SCAN+rVV10": {"on_each_member's_sign": {"agree": 2, "disagree": 0}, "on_each_pair's_order": {"agree": 1, "disagree": 0}, "mean_difference": -25.5, "mean_absolute_difference_as_percent_of_the_mean_size": 43.9, "mean_absolute_difference_in_changes_between_members_as_percent_of_their_mean_size": 84.5}, "PBEsol against r²SCAN+rVV10": {"on_each_member's_sign": {"agree": 2, "disagree": 0}, "on_each_pair's_order": {"agree": 1, "disagree": 0}, "mean_difference": 5.6, "mean_absolute_difference_as_percent_of_the_mean_size": 8.9, "mean_absolute_difference_in_changes_between_members_as_percent_of_their_mean_size": 14.4}, "LDA against r²SCAN+rVV10": {"on_each_member's_sign": {"agree": 2, "disagree": 0}, "on_each_pair's_order": {"agree": 1, "disagree": 0}, "mean_difference": -22.9, "mean_absolute_difference_as_percent_of_the_mean_size": 36.5, "mean_absolute_difference_in_changes_between_members_as_percent_of_their_mean_size": 67.4}}}, {"quantity": "the monoclinic phase's static permittivity normal to the film, with its long axis (when stress-free) at about 55° to the film's normal, its twofold axis at about 55° to the film's normal and the normal within its acute angle", "methods_and_checks": ["DFT, for one domain at 0 K, from structures that the learned potential PET-MAD proposed. Each functional has its own relaxations. Against measurements, the static permittivity of stress-free cells in r²SCAN+rVV10 had errors of −31 to +145% (8 values) in HfO2 and its alloys and −11 to +27% (6 values) in ZrO2 and its alloys."], "members": [{"member": "Hf0.5Zr0.5O2", "note": "In every method the monoclinic cell lies 35 to 43% of the way from the pure phase to the tetragonal phase, so its permittivity can be far from an undistorted one's.", "r²SCAN+rVV10": 24.4, "r²SCAN": 22.5, "PBEsol": 23.3}, {"member": "HfO2", "note": "In every method the monoclinic cell lies 25 to 32% of the way from the pure phase to the polar phase or the tetragonal phase, so its permittivity can be far from an undistorted one's.", "r²SCAN+rVV10": 20.5, "r²SCAN": 20.5, "PBEsol": 21.2, "LDA": 20.8}], "agreement": {"margin": 0.2, "all methods": {"on_each_member's_sign": {"agree": 2, "disagree": 0}, "on_each_pair's_order": {"agree": 1, "disagree": 0}}, "r²SCAN against r²SCAN+rVV10": {"on_each_member's_sign": {"agree": 2, "disagree": 0}, "on_each_pair's_order": {"agree": 1, "disagree": 0}, "mean_difference": -0.95, "mean_absolute_difference_as_percent_of_the_mean_size": 4.2, "mean_absolute_difference_in_changes_between_members_as_percent_of_their_mean_size": 48.7}, "PBEsol against r²SCAN+rVV10": {"on_each_member's_sign": {"agree": 2, "disagree": 0}, "on_each_pair's_order": {"agree": 1, "disagree": 0}, "mean_difference": -0.2, "mean_absolute_difference_as_percent_of_the_mean_size": 4.0, "mean_absolute_difference_in_changes_between_members_as_percent_of_their_mean_size": 46.2}}}]}